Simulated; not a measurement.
{"formula": "BaRh2Si9", "space_group": "C2/c", "property": "point defect", "of": {"defect": "C on Si's site", "site": ["Si", "4e", 0, 0.7504, 0.25]}, "method": {"name": "r²SCAN supercell at one k-point, searched from several starting structures in PBEsol, corrected for its size, and set against HSE06's band edges", "program": "VASP 6.6.1, with our DFT code for the band edges and the permittivity, and pydefect 0.10.1 for the correction"}, "notes": ["An electron that might trap itself beside it wasn't sought. Only the nearest neighbours are listed, so longer bonds may be left out.", "The remaining notes are on the crystal's structure and ground state.", "In an intermetallic compound, boride, carbide or silicide of a transition metal, the gap in r²SCAN can be too wide as well as too narrow."], "structure": {"cell": {"a": 6.235, "b": 21.366, "c": 6.249, "beta": 90.36}, "sites": [["Ba", "4e", 0, 0.1869, 0.25], ["Rh", "4e", 0, 0.569, 0.25], ["Rh", "4e", 0, 0.9318, 0.25], ["Si", "4e", 0, 0.7504, 0.25], ["Si", "8f", 0.0006, 0.3402, 0.5248], ["Si", "8f", 0.1264, 0.0435, 0.1113], ["Si", "8f", 0.128, 0.4555, 0.3889], ["Si", "8f", 0.2267, 0.159, 0.7528]], "relaxed_in": "r²SCAN", "starting_structure": "a calculated one from the Materials Project"}, "values": {"host_band_gap_eV": 0.34, "stable_charges": [0], "transition_levels": [], "formation_energy_with_fermi_level_at_valence_band_top_eV": {"0": 2.08}, "formation_energy_with_fermi_level_in_mid_gap_eV": 2.08, "growth_for_these_energies": {"favours_the_defect": "most", "chemical_potentials_from_elements_at_0_K_eV": {"C": -0.6, "Si": 0.0}, "in_equilibrium_with": ["the phases into which the crystal would decompose, in its place", "elemental Si", "solid SiC from the Materials Project"]}}, "ground_state": {"method": "r²SCAN", "program": "our DFT code", "energy_above_hull_meV_per_atom": 11, "magnetic_order": "none"}, "notes_on_the_results": {"notes": ["Charges from +2 to −2 were calculated, in a supercell of 96 atoms whose images lie 12.5 Å apart. There, at one mean-value k-point, away from Γ, VASP relaxed 16 defect structures with PBEsol, and then, with r²SCAN, the best at each charge that the defect held. A relaxation stops, often at its first step in the second functional, once it is predicted to gain under 4 meV more in the first or 8 meV in the second, and that gain is counted. One that runs out of steps may have up to 50 meV left. The size correction (after Kumagai and Oba) uses a static permittivity of 30 to 45 by axis, from our DFT code's perturbation theory with r²SCAN. That functional gives this crystal a direct gap of only 0.30 eV, so the permittivity is a rough one, from a coarse k-mesh that avoids the points of high symmetry. Of three sites it is on the one that is lowest at a charge of 0, by 0.87 and 1.55 eV in PBEsol. Its other charges were started only there, and on another site its levels may differ. Of the five sites that Si has, only three were calculated.", "Aligned by the mean electrostatic potential, HSE06's valence-band top lies 0.20 eV below r²SCAN's, and its conduction-band bottom level with r²SCAN's, whose gap is 0.14 eV with the supercell's settings. Unless it is said below, a deep level stays put while those edges move, so its depth changes by that edge's shift.", "The defect is neutral at every Fermi level, with no level in the gap.", "At a charge of 0, it has 4 Si at 2.09 Å, where Si had 4 Si at 2.39 Å.", "These energies put the crystal 11 meV per atom above its competing phases of other formulas, which is within the functional's error, so it is taken as level with them, which narrows the chemical potentials' range or fixes them."], "on_the_method": {"known_error": "This sort of defect wasn't checked systematically, but donors' levels deeper than 0.1 eV were 0.4 eV from measured ones on average, and anion vacancies' 0.6 eV; formation energies were 0.5 eV off for Schottky and Frenkel pairs, nearly all in halides, and a like calculation of neutral oxygen vacancies was 0.8 eV off."}}, "run_times": {"this_property": ["Our DFT code, r²SCAN single point (24 atoms, 24 k-points): 6 s on 4 vCPUs (AMD EPYC 9R45).", "Our DFT code, HSE06 single point with band energies, 3 runs (24 atoms, 36 k-points): from 2.4 min (bands at 5 k-points) to 3.9 min (bands at 10 k-points) on 32 vCPUs, summing to 8.8 min.", "Our DFT code, r²SCAN single point with band energies (24 atoms, 48 k-points, bands at 4 k-points): 24 s on 4 vCPUs (Intel Xeon Platinum 8375C).", "Our DFT code, r²SCAN DFPT permittivity and Born charges with their ground state (24 atoms, 36 k-points): 35 min on 4 vCPUs (Intel Xeon).", "Our DFT code, r²SCAN DFPT Γ-point phonons with their ground state (24 atoms, 36 k-points): 3.8 min on one H100 GPU.", "pydefect, finite-size charge corrections, 11 runs: 2 to 3 s each on 4 vCPUs (AMD EPYC), summing to 29 s.", "Its runs, timed or not, include those on the perfect crystal, and any on an element, but not those behind its hull of competing phases."]}}